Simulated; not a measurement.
{"material": "amorphous SiO₂/largely crystalline HfO₂ with an oxide layer of 75% Be and 25% Ge", "family": "dipole layers between amorphous silica and largely crystalline hafnia", "design": {"dopant": "Be", "codopant": "Ge", "share": 25}, "added_cations_1e14_per_cm2": {"Be": 5.44, "Ge": 1.81}, "method": "Learned potentials made this structure. NEP89 quenched the two films, and PET-MAD relaxed them, and then, with every mass set to 25 u, melted the middle of the stack at 5000 K, held it at 3200 K for 4.5 ps, cooled it to 1400 K in 9 ps and then to 100 K, and relaxed it. r²SCAN at 500 eV (PAW, Γ point, dipole correction) then relaxed it for up to 12 steps, towards 0.12 eV/Å. Atoms tagged 0 stayed where the potentials put them, and those tagged 2 moved as one body. The undoped stacks' and crystalline oxides' values were calculated beforehand in the DFT code, with the same PAW files. A threshold shift is the vacuum step of a blank, which is the same stack with a layer of HfO₂, less this stack's.", "check_against_measurements": "This method missed its check: for six elements, differences between mean shifts were 0.32 V off, where 0.25 was allowed and predicting no change gives 0.44. That supports a large change's direction, and not its size. The other quantities are unchecked. No measured shift was compared for Be. No measured shift was compared for Ge.", "limits": "There is no silicon channel, gate metal or fixed charge, and the layer was put at the interface by hand. The potentials have no explicit long-range electrostatics. PET-MAD's energies favour large dipoles more than r²SCAN's do, so it probably exaggerates differences between layers. The slab's free faces can set its gap. The melt's height is fixed by an assumed volume for each oxide, which the added thickness mostly repeats.", "note": "This is one small glass. Its step scatters from glass to glass by 0.6 to 1.2 V, depending on the layer, so only the mean of many is a prediction. A state's shares are as the DFT code divides it among the atoms, and another division would give other shares.", "zero_of_the_shifts": "The blank only adds HfO₂ to HfO₂, which should shift nothing, yet its vacuum step lies 0.26 ± 0.05 V from that of the stack with no layer, for an unknown cause. So the zero of these shifts is unsure by about that much, and those from the blank were mostly more negative than the measured ones.", "threshold_shift_of_all_cells_V": {"mean": 0.095, "standard_error": 0.079, "cells": 124, "mean_from_the_stack_with_no_layer": 0.355}, "r2SCAN": {"vacuum_step_hafnia_less_silica_eV": -1.118, "slab_gap_eV": 4.085, "highest_filled_state_shares": {"Si": 0.0, "O": 0.95, "Hf": 0.05, "Be": 0.0, "Ge": 0.0}, "lowest_empty_state_shares": {"Si": 0.01, "O": 0.46, "Hf": 0.46, "Be": 0.01, "Ge": 0.06}, "threshold_shift_V": 0.157, "largest_force_left_eV_per_angstrom": 0.106, "dopants": {"Be": {"effective_coordination_number": 3.49, "oxygen_bond_angstrom": 1.596, "share_of_its_oxygens_on_Si": 0.45, "share_of_its_oxygens_on_Hf": 0.75}, "Ge": {"effective_coordination_number": 3.96, "oxygen_bond_angstrom": 1.757, "share_of_its_oxygens_on_Si": 0.29, "share_of_its_oxygens_on_Hf": 0.57}}, "Si_O_Si_bridges": 43, "oxygens_on_one_Si": 11, "O_O_bonds": 0}, "structure_from_the_learned_potentials": {"cell_angstrom": [10.5, 10.5, 28.0], "elements": "Si O Si O O Si Si O Si O O O O Si O Si O O O O Si O Si O O Si Si Si O O O O Si O O Si O O O Si O O O Si O Si O O O O O O O Si Si O O O O O O O Si Si Si O Si O O Si O O Hf Hf Hf Hf Hf O O O Hf Hf O Hf Hf O O O O O O Hf O O O O O O Hf Hf O Hf O O O O O O Hf O O O Hf O Hf O Hf Hf O O O O O Hf O Hf O O O O O Hf Hf O Hf Hf O O O O O O O O O Be Be Ge O O Be Be O O O Ge O Be O Be O O", "tags": "111100101001000000000101111000010101001010100010101100110001111111110011222122222111221121121212111112121112121222121121221212121221122121112122111111111111111111", "positions_angstrom": [[7.043, 4.768, 9.112], [5.933, 6.973, 16.267], [1.697, 3.45, 11.4], [0.028, 9.432, 10.399], [0.617, 8.298, 5.763], [5.634, 7.336, 8.444], [1.734, 4.766, 14.01], [6.863, 6.361, 8.894], [10.186, 9.462, 11.98], [8.092, 10.269, 7.84], [0.619, 5.64, 5.899], [4.833, 7.773, 9.758], [3.835, 1.949, 5.273], [0.667, 4.243, 6.729], [4.625, 6.351, 7.618], [8.202, 0.136, 6.245], [4.425, 3.103, 7.514], [7.179, 9.641, 5.433], [0.771, 4.534, 8.328], [8.822, 2.155, 8.474], [4.677, 1.736, 8.353], [5.654, 4.169, 9.784], [8.435, 2.931, 7.107], [2.473, 8.83, 9.598], [1.872, 4.664, 12.427], [2.055, 0.556, 13.11], [4.45, 3.515, 10.66], [1.352, 7.004, 6.359], [7.817, 1.752, 6.122], [5.42, 7.312, 5.272], [9.778, 3.491, 6.407], [2.572, 6.238, 9.927], [3.579, 0.453, 5.916], [8.553, 2.191, 12.506], [2.006, 3.444, 6.296], [3.299, 7.653, 10.327], [9.753, 10.49, 5.765], [1.272, 7.04, 7.993], [10.45, 6.08, 10.189], [5.799, 8.831, 5.838], [3.362, 7.793, 11.907], [2.869, 7.014, 5.811], [2.124, 2.043, 12.074], [7.788, 0.97, 8.888], [6.238, 1.427, 8.677], [0.658, 9.84, 6.261], [8.249, 4.561, 10.204], [2.009, 0.063, 5.706], [9.468, 5.351, 12.533], [0.725, 9.852, 7.87], [7.881, 0.662, 10.43], [8.702, 9.937, 12.419], [3.978, 0.544, 7.494], [3.627, 3.347, 6.119], [10.072, 6.611, 13.46], [1.878, 0.817, 9.76], [5.976, 8.555, 7.431], [4.214, 4.76, 5.52], [7.401, 4.099, 7.63], [5.503, 6.285, 13.523], [10.283, 7.956, 12.613], [4.283, 1.914, 10.028], [9.662, 4.873, 10.931], [1.189, 5.928, 9.136], [7.88, 0.791, 12.026], [0.927, 6.149, 14.2], [1.272, 9.892, 9.399], [9.098, 6.932, 14.751], [4.566, 9.791, 5.355], [4.319, 6.324, 6.015], [0.143, 3.558, 10.925], [2.874, 3.803, 10.329], [6.91, 4.38, 21.197], [9.497, 2.627, 22.295], [4.246, 9.629, 22.288], [9.116, 5.916, 16.708], [9.499, 9.626, 22.293], [8.35, 0.88, 22.721], [5.5, 6.128, 20.712], [2.779, 6.129, 20.908], [1.663, 4.38, 21.199], [5.67, 6.352, 18.094], [7.344, 5.211, 17.654], [0.108, 3.024, 18.517], [9.496, 6.125, 22.294], [5.541, 4.382, 22.672], [1.085, 2.173, 17.014], [4.424, 0.716, 18.829], [0.29, 7.882, 22.661], [6.392, 7.965, 18.985], [10.067, 1.48, 15.126], [1.663, 7.88, 21.191], [0.762, 3.56, 14.564], [8.349, 4.38, 22.723], [3.712, 6.089, 17.973], [0.29, 4.375, 22.669], [8.89, 7.592, 17.76], [1.726, 0.879, 19.118], [3.319, 10.075, 15.56], [2.972, 9.848, 18.759], [2.176, 1.238, 14.622], [6.912, 7.875, 21.193], [5.764, 3.928, 15.048], [2.776, 2.632, 20.911], [6.838, 0.984, 19.142], [4.274, 9.178, 17.339], [10.296, 4.833, 17.814], [0.252, 2.622, 20.713], [8.838, 0.76, 16.585], [8.031, 6.126, 20.901], [4.714, 0.932, 15.438], [5.497, 2.638, 20.712], [6.913, 0.88, 21.193], [2.776, 9.63, 20.9], [10.469, 8.664, 17.461], [5.539, 0.881, 22.66], [6.295, 0.149, 14.673], [5.996, 9.882, 18.361], [8.35, 7.872, 22.721], [1.703, 4.223, 19.135], [8.025, 2.631, 20.906], [3.1, 7.883, 22.718], [8.753, 2.551, 17.592], [4.247, 2.631, 22.298], [1.704, 8.041, 19.012], [1.66, 0.879, 21.194], [10.082, 0.144, 18.015], [3.1, 0.878, 22.719], [3.232, 4.789, 14.604], [0.248, 9.631, 20.708], [5.54, 7.88, 22.664], [6.916, 3.433, 16.603], [9.191, 2.961, 14.199], [3.099, 4.383, 22.728], [4.248, 6.13, 22.297], [1.797, 6.07, 18.331], [5.499, 9.625, 20.705], [3.265, 0.039, 12.04], [7.561, 1.84, 15.202], [1.826, 9.988, 17.006], [0.255, 6.125, 20.714], [7.244, 8.666, 14.414], [0.29, 0.875, 22.667], [8.023, 9.627, 20.911], [7.053, 10.241, 16.665], [1.064, 0.737, 17.695], [1.065, 2.116, 15.381], [5.854, 7.566, 14.655], [4.763, 3.795, 12.245], [5.652, 3.122, 18.013], [5.445, 2.026, 19.087], [2.948, 1.049, 10.819], [0.765, 6.914, 16.806], [4.825, 8.996, 14.536], [9.551, 9.361, 15.778], [4.819, 4.658, 13.823], [2.41, 9.445, 13.905], [3.271, 9.066, 12.646], [6.461, 0.646, 12.775], [8.672, 8.432, 14.934], [0.569, 0.111, 12.668], [8.528, 4.387, 15.414]]}, "structure_after_r2SCAN": {"cell_angstrom": [10.5, 10.5, 28.0], "elements": "Si O Si O O Si Si O Si O O O O Si O Si O O O O Si O Si O O Si Si Si O O O O Si O O Si O O O Si O O O Si O Si O O O O O O O Si Si O O O O O O O Si Si Si O Si O O Si O O Hf Hf Hf Hf Hf O O O Hf Hf O Hf Hf O O O O O O Hf O O O O O O Hf Hf O Hf O O O O O O Hf O O O Hf O Hf O Hf Hf O O O O O Hf O Hf O O O O O Hf Hf O Hf Hf O O O O O O O O O Be Be Ge O O Be Be O O O Ge O Be O Be O O", "tags": "111100101001000000000101111000010101001010100010101100110001111111110011222122222111221121121212111112121112121222121121221212121221122121112122111111111111111111", "positions_angstrom": [[7.049, 4.769, 9.108], [5.891, 6.85, 16.15], [1.723, 3.415, 11.347], [0.04, 9.368, 10.373], [0.617, 8.298, 5.763], [5.634, 7.336, 8.444], [1.772, 4.708, 13.948], [6.863, 6.361, 8.894], [10.202, 9.416, 11.952], [8.092, 10.269, 7.84], [0.619, 5.64, 5.899], [4.842, 7.777, 9.755], [3.835, 1.949, 5.273], [0.667, 4.243, 6.729], [4.625, 6.351, 7.618], [8.202, 0.136, 6.245], [4.425, 3.103, 7.514], [7.179, 9.641, 5.433], [0.771, 4.534, 8.328], [8.822, 2.155, 8.474], [4.677, 1.736, 8.353], [5.669, 4.152, 9.77], [8.435, 2.931, 7.107], [2.482, 8.804, 9.58], [1.91, 4.638, 12.363], [2.082, 0.502, 13.041], [4.462, 3.488, 10.629], [1.352, 7.004, 6.359], [7.817, 1.752, 6.122], [5.42, 7.312, 5.272], [9.778, 3.491, 6.407], [2.596, 6.212, 9.892], [3.579, 0.453, 5.916], [8.577, 2.15, 12.423], [2.006, 3.444, 6.296], [3.308, 7.628, 10.307], [9.753, 10.49, 5.765], [1.272, 7.04, 7.993], [10.472, 6.065, 10.184], [5.799, 8.831, 5.838], [3.368, 7.738, 11.886], [2.869, 7.014, 5.811], [2.162, 2.012, 12.017], [7.788, 0.97, 8.888], [6.238, 1.427, 8.677], [0.658, 9.84, 6.261], [8.264, 4.558, 10.187], [2.009, 0.063, 5.706], [9.498, 5.303, 12.504], [0.725, 9.852, 7.87], [7.908, 0.574, 10.397], [8.728, 9.902, 12.415], [3.978, 0.544, 7.494], [3.627, 3.347, 6.119], [10.104, 6.559, 13.43], [1.884, 0.79, 9.742], [5.976, 8.555, 7.431], [4.214, 4.76, 5.52], [7.401, 4.099, 7.63], [5.526, 6.199, 13.415], [10.306, 7.917, 12.599], [4.29, 1.888, 10.016], [9.686, 4.846, 10.904], [1.201, 5.923, 9.126], [7.902, 0.742, 11.983], [0.966, 6.09, 14.153], [1.276, 9.866, 9.389], [9.11, 6.843, 14.704], [4.566, 9.791, 5.355], [4.319, 6.324, 6.015], [0.165, 3.53, 10.888], [2.891, 3.781, 10.269], [6.965, 4.193, 21.046], [9.552, 2.44, 22.144], [4.302, 9.442, 22.137], [9.141, 5.82, 16.675], [9.554, 9.44, 22.142], [8.406, 0.694, 22.57], [5.556, 5.941, 20.561], [2.834, 5.942, 20.757], [1.718, 4.193, 21.048], [5.645, 6.186, 17.974], [7.348, 5.105, 17.563], [0.135, 2.854, 18.415], [9.552, 5.939, 22.144], [5.596, 4.196, 22.52], [1.114, 2.042, 16.901], [4.478, 0.551, 18.7], [0.346, 7.695, 22.51], [6.393, 7.789, 18.847], [10.111, 1.394, 15.008], [1.719, 7.693, 21.04], [0.812, 3.49, 14.486], [8.404, 4.193, 22.572], [3.679, 5.942, 17.847], [0.345, 4.188, 22.518], [8.899, 7.514, 17.718], [1.795, 0.725, 18.978], [3.348, 9.991, 15.452], [3.021, 9.689, 18.622], [2.23, 1.185, 14.542], [6.968, 7.688, 21.042], [5.831, 3.863, 14.968], [2.831, 2.445, 20.76], [6.884, 0.81, 18.996], [4.318, 9.038, 17.191], [10.274, 4.696, 17.807], [0.307, 2.435, 20.562], [8.896, 0.642, 16.459], [8.086, 5.939, 20.75], [4.746, 0.842, 15.348], [5.553, 2.451, 20.561], [6.969, 0.693, 21.042], [2.831, 9.444, 20.749], [10.494, 8.55, 17.42], [5.595, 0.694, 22.509], [6.317, 0.065, 14.585], [6.043, 9.708, 18.215], [8.405, 7.686, 22.57], [1.758, 4.03, 18.992], [8.081, 2.445, 20.756], [3.155, 7.697, 22.567], [8.775, 2.423, 17.49], [4.302, 2.444, 22.147], [1.736, 7.89, 18.877], [1.716, 0.693, 21.043], [10.126, 0.054, 17.922], [3.155, 0.691, 22.568], [3.266, 4.725, 14.557], [0.304, 9.444, 20.556], [5.596, 7.693, 22.513], [6.971, 3.317, 16.527], [9.226, 2.892, 14.12], [3.155, 4.196, 22.577], [4.304, 5.943, 22.146], [1.776, 5.895, 18.23], [5.554, 9.439, 20.554], [3.303, -0.004, 11.983], [7.612, 1.746, 15.101], [1.854, 9.853, 16.886], [0.311, 5.938, 20.563], [7.259, 8.57, 14.343], [0.345, 0.688, 22.516], [8.078, 9.44, 20.76], [7.096, 10.138, 16.538], [1.113, 0.603, 17.567], [1.099, 2.034, 15.283], [5.86, 7.484, 14.55], [4.767, 3.713, 12.212], [5.692, 2.997, 17.919], [5.498, 1.852, 18.948], [2.968, 1.022, 10.783], [0.71, 6.766, 16.733], [4.824, 8.913, 14.391], [9.587, 9.245, 15.714], [4.851, 4.589, 13.774], [2.393, 9.39, 13.817], [3.309, 9.021, 12.602], [6.472, 0.604, 12.7], [8.683, 8.333, 14.876], [0.593, 0.092, 12.584], [8.605, 4.292, 15.37]]}, "run_times": ["melt and quench of 2 cells with the learned potential PET-MAD, 64 runs (162 atoms): 2,275 to 5,627 s each on 4 vCPUs (AMD EPYC, Intel Xeon).", "r²SCAN relaxation, 128 runs (162 atoms): 109 to 960 s each on 16 vCPUs (AMD EPYC, Intel Xeon).", "HSE06 single point, 4 runs (162 atoms): 334 to 816 s each on 16 vCPUs (AMD EPYC, Intel Xeon)."]}